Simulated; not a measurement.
{"material": "amorphous Al₈₇Si₁₃ oxide", "nominal_atomic_percent": {"Al": 33.92, "O": 61.01, "Si": 5.07}, "how_its_cells_were_made": "The learned potential PET-MAD-S 1.6 cooled 6 melts of about 100 atoms (starting temperature 3000 to 3500 K) at 66 to 77 K/ps, with its pressure corrected to DFT's, to 45% of their starting temperature, and then to 300 K in a few ps. VASP, in r²SCAN+rVV10 without spin, then relaxed each glass's atoms and volume at 0 K. Springs kept the hot anions from pairing. So fast a quench leaves more disorder than a real glass has, and the composition may really crystallise or unmix.", "cells": 6, "density": {"method": "The volume that VASP's r²SCAN+rVV10 gave after the learned potential's quench.", "known_error": "It was 4% from the measured density (root mean square) in 45 oxide glasses and dense films.", "g_per_cm3": 3.06}, "thermal_conductivity": {"method": "Calculated by the harmonic theory of Allen and Feldman, in r²SCAN+rVV10 without spin, by our plane-wave PAW DFT code. That relaxed each cell's atoms again at its volume, to 0.003 eV/Å, and found its force constants by perturbation theory, at 500 eV and Γ. They were interpolated to 4×4×4 wavevectors, with the long-ranged forces of the Born charges. A mode's diffusivity sums its couplings to the others by the heat flux, and we gave that sum's delta function a Gaussian's standard deviation of 1.5 to 1.6 meV, which is four spacings of the lower half of the modes. The modes have Bose–Einstein statistics, and the structure is frozen at every temperature. Anharmonicity, the long free paths of sound waves, any electrons' heat and a film's interfaces are left out.", "known_error": "It usually reads low, and it failed its check on films. For about 55 bulk oxide glasses at room temperature, it gave a median 0.8 of the measured value, and 0.65 to 1.1 for eight in ten. About a quarter of those were measured as diffusivities, which we multiplied by our own heat capacities. For 19 oxide and nitride films the median was 0.8 too, but that range was 0.5 to 1.6, and it predicted the changes between one laboratory's films no better than assuming none. In–Zn and In–Ga–Zn oxides read 0.45 to 0.75, and no oxide of Hf or Zr could be checked. Other temperatures are nearly unchecked, and the cold values can be much lower still, as Si₃N₄'s was at 100 K.", "numerical_tests": "In tests on three to fourteen oxide cells each, other k-points, a higher cutoff or HSE06 moved the value at 300 K by under 2%. Twice the atoms moved Al₂O₃'s by 2%, and SiO₂'s by −1 ± 8%. VASP's force constants, with our own sum, agreed within 3% in two cells.", "cautions": ["Some of these results are doubtful; see the notes after them."], "at_300_k_w_per_m_k": 1.41, "its_standard_error_over_the_cells": 0.03, "by_cell_at_300_k_w_per_m_k": {"1": 1.48, "2": 1.39, "3": 1.39, "4": 1.47, "5": 1.41, "6": 1.3}, "thermal_diffusivity_at_300_k_mm2_per_s": 0.592, "by_temperature_w_per_m_k": {"100 K": 0.536, "150 K": 0.85, "200 K": 1.09, "250 K": 1.27, "300 K": 1.41, "400 K": 1.58, "500 K": 1.68, "600 K": 1.74}, "notes_on_the_results": {"cautions": ["In cell 1, some interpolated modes away from Γ are imaginary, and are left out.", "In cell 6, halving or doubling the Gaussian changes the value at 100 K by 11%."]}}, "minimum_thermal_conductivity": {"method": "Cahill and Pohl's formula, for comparison, with the speeds of sound from Voigt's averages of VASP's r²SCAN+rVV10 elastic constants. For those a learned potential proposed how the ions follow a strain.", "known_error": "For about 75 oxides and nitrides, the value at 300 K was a median 1.0 times the measured one, and 0.7 to 1.6 for eight in ten. Such cells' Young's moduli average about a fifth under the measured ones, so the speeds are probably a tenth low.", "longitudinal_and_transverse_speeds_km_per_s": [7.82, 4.26], "at_300_k_w_per_m_k": 1.4, "at_high_temperature_w_per_m_k": 1.8}, "thermodynamics": {"method": "Our harmonic sums over the same r²SCAN+rVV10 modes of our DFT code, at constant volume.", "known_error": "They weren't checked against measurements. They leave out anharmonicity, expansion, the glass transition and the configurational entropy.", "heat_capacity_j_per_g_k": {"100 K": 0.222, "150 K": 0.393, "200 K": 0.547, "250 K": 0.674, "300 K": 0.777, "400 K": 0.92, "500 K": 1.01, "600 K": 1.07}, "vibrational_entropy_at_300_k_j_per_k_and_mole_of_atoms": 13.0, "zero_point_energy_mev_per_atom": 93.4}, "vibrations": {"method": "Our sums over the same harmonic r²SCAN+rVV10 modes and Allen–Feldman diffusivities of our DFT code, with the cells pooled. A participation ratio is 1 where all atoms share a mode's energy equally.", "known_error": "They weren't checked against measurements. In four cells of various glasses, VASP's wavenumbers agreed within about 5 cm⁻¹ (root mean square). So small a cell describes the lowest band poorly, and overstates a localised mode's participation ratio.", "columns": ["per cent of the modes", "their mean diffusivity in mm²/s", "per cent of the conductivity at 300 K", "their mean participation ratio at Γ", "per cent of the infrared intensity at Γ, by the Born charges of every cell"], "by_wavenumber_per_cm": {"0 to 100": [2.3, 1.388, 8.6, 0.35, 0.4], "100 to 200": [10.2, 0.792, 20.7, 0.48, 1.4], "200 to 300": [14.2, 0.675, 22.6, 0.5, 3.8], "300 to 400": [14.5, 0.616, 19.0, 0.5, 9.0], "400 to 500": [12.2, 0.539, 12.1, 0.48, 11.8], "500 to 600": [11.3, 0.44, 7.7, 0.44, 14.5], "600 to 700": [10.9, 0.347, 4.8, 0.38, 17.0], "700 to 800": [8.7, 0.274, 2.4, 0.3, 16.2], "800 to 900": [7.2, 0.253, 1.4, 0.21, 13.1], "900 to 1000": [4.9, 0.208, 0.6, 0.13, 5.8], "1000 to 1100": [2.4, 0.124, 0.1, 0.05, 4.4], "1100 to 1200": [1.1, 0.08, 0.0, 0.03, 2.6]}}, "dielectric_response": {"method": "Perturbation theory in r²SCAN+rVV10 by our DFT code, on a shifted 2×2×2 mesh, with the ions' part from the harmonic modes at Γ. One soft mode can dominate that part in a cell, so these are medians over every cell.", "known_error": "These weren't themselves checked against measurements. In 356 oxide cells both constants were a median 2% above those of a method in VASP, whose static constant erred by about 25% against measured oxides. That one was 1.6 to 1.8 times too high for five of nine films with much La or Zr, and only 0.4 to 0.6 of the four highest measured constants, those of Nb₂O₅, SrTa₂O₆, LaLuO₃ and a bismuth borate.", "electronic_dielectric_constant": 2.72, "static_dielectric_constant": 7.88, "mean_born_charges_e": {"Al": 2.76, "O": -1.8, "Si": 3.15}}, "run_times": ["r²SCAN+rVV10 relaxation, perturbation theory with a field and Allen–Feldman sums in our DFT code, 6 runs (100 atoms): 259 to 404 s each on 16 vCPUs (AMD EPYC)."]}